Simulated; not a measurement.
{"formula": "Nb2Mo8Ga", "space_group": "C2/m", "property": "optical response and colour of a metal", "method": {"name": "r²SCAN", "program": "dft", "known_error": "In our tests on 21 metals, its reflectance near 633 nm missed the measured one by 4 percentage points in the median, but by 19 to 28 in copper, TiN and AuAl₂, and in an earlier test by 38 in VN."}, "notes": ["The spectrum is that of independent particles, without local fields or spin–orbit coupling. The free electrons' damping isn't calculated, but taken as 0.1 eV. The transitions between bands are smeared by 0.1 eV, and their lifetimes, which would smooth peaks and dips, are left out.", "A reflectance is a flat surface's at normal incidence, and the colour is that of its mirror reflection in daylight. They and ε are means over polarisations. The film is free-standing and has that mean ε, and the sunlight is AM1.5G. The sphere is far smaller than the wavelength, and a value for a range is a mean over photon energy.", "The lowest plasmon is taken as the first energy at which ε₁ rises through zero with an ε₂ under 2, or under 5 if that zero is sharp. The strongest peak of energy loss can lie far higher. Over 8 eV ε₁ often grazes zero, so the plasmon can be many eV wide, and another zero could have counted. Its energy hasn't been tested against measurement."], "structure": {"cell": {"a": 16.092, "b": 3.19, "c": 7.075, "beta": 105.15}, "sites": [["Nb", "4i", 0.2746, 0, 0.358], ["Mo", "4i", 0.0884, 0, 0.4434], ["Mo", "4i", 0.1761, 0, 0.9103], ["Mo", "4i", 0.3618, 0, 0.82], ["Mo", "4i", 0.4554, 0, 0.2786], ["Ga", "2a", 0, 0, 0]], "relaxed_in": "r²SCAN", "starting_structure": "a calculated one from the Alexandria database"}, "values": {"unscreened_plasma_energy_of_free_electrons_eV": 3.68, "least_unscreened_plasma_energy_over_polarisations_eV": 3.08, "polarisation_of_plasmon_and_onset": "in the direction in which the crystal conducts best", "lowest_plasmon_eV": 11.92, "interband_onset_eV": null, "reflectance_percent": {"450 nm": 58, "550 nm": 62, "633 nm": 64, "650 nm": 64}, "permittivity_at_633_nm": {"ε1": -3.1, "ε2": 34}, "interband_ε2": {"0.5 eV": 139, "0.75 eV": 83, "1 eV": 65, "1.25 eV": 55, "1.5 eV": 46, "2 eV": 34, "3 eV": 25, "5 eV": 17}, "plasmonic_quality_−ε1/ε2_at_633_nm": 0.09, "colour_CIELAB": {"L*": 83, "a*": 1, "b*": 3, "C*": 3}, "sunlight_absorbed_by_an_opaque_piece_percent": 34, "daylight_through_a_10_nm_film_percent": 13, "width_of_hyperbolic_range_eV": 0.0, "absorption_of_a_small_sphere_in_water_um2_per_um3": {"400 to 700 nm": 9.4, "700 to 1350 nm": 2.9}, "mean_interband_ε2_from_800_to_2500_nm": 72}, "ground_state": {"method": "r²SCAN", "program": "dft", "energy_above_hull_meV_per_atom": 96, "magnetic_order": "none"}, "notes_on_the_results": {"notes": ["The free electrons' plasma energy is 3.68 eV (4.5 along b, 3.4 at 22° from c and 3.1 at 37° from a). The plasmon is given for light polarised in the direction in which the crystal conducts best. With the transitions between bands, the lowest plasmon lies at 11.92 eV, where that polarisation's ε₁ rises through zero and ε₂, with the free electrons' part, is 1.8.", "For light polarised in the direction in which the crystal conducts best, the ε₂ of the transitions between bands is already over 1 at 0.3 eV, the lowest energy that is looked at, so no onset is given. A clear window, in which it stays under 1 just above the plasmon, is looked for only where the plasmon lies under 5 eV.", "The absorption of a small sphere of it in water has no strong, clear peak between 0.5 and 5 eV, but rises to 28 μm² per μm³ by 5 eV. The sphere's plasmon needs ε₁ near −3.5 and a small ε₂.", "From 2.47 eV to 3.65 eV, ε₁ is negative for one polarisation and positive for another, and that is the widest of several such stretches. But to count as hyperbolic it has to be larger in size than ε₂ in both, and no such range is 0.05 eV wide. Within that stretch it comes nearest at 2.96 eV, where ε is −2.9 + 25i along b and 1.2 + 24i at 41° from c."]}, "run_times": {"this_property": ["r²SCAN single point with independent-particle optics (11 atoms, 405 k-points, 180 bands, k·p interpolation between the k-points): 49 s on 16 vCPUs (AMD EPYC)."]}}